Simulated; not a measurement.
{"formula": "Al2GeTe", "space_group": "I-42d", "property": "Pockels effect", "method": {"name": "r²SCAN perturbation theory for χ⁽²⁾, the Raman tensors and the Born charges, and r²SCAN+rVV10 finite displacements for the vibrations at Γ, in a clamped cell at 0 K and at low optical frequency", "program": "The DFT code, with our own scripts for combining those by Veithen, Gonze and Ghosez's formula", "known_error": "In our tests on three crystals whose gaps in r²SCAN are under 1.5 eV, CdSe's r was 0.9 times the measured one, GaAs's 1.4 times, and CuCl's had the wrong sign."}, "notes": ["r is in Voigt's notation, with x, y and z along a, b and c. Symmetry gives the entries that aren't listed, and all change sign in the inverted crystal.", "Each largest value is over all polarisations of the light and directions of the field. The field's sense, which isn't given, is the one that makes r positive, and its parts' signs follow that.", "A field E changes the refractive index n by −n³rE/2.", "The values leave out spin–orbit coupling.", "The remaining notes are on the crystal's structure and ground state.", "The gap in r²SCAN+rVV10 is typically 20 to 30% too narrow, by our tests.", "With spin–orbit coupling a gap in r²SCAN+rVV10 is usually too narrow, so it needn't be nearer the real one than the gap without."], "values": {"largest_r_pm_per_V": 3.01, "largest_n3r_pm_per_V": 95.8, "largest_n3r_over_the_permittivity_along_the_field_pm_per_V": 7.8, "of_the_largest_r": {"light_polarised": "at θ = 56° from z and φ = 45° from x", "field": "at θ = 53° from z and φ = 45° from x", "electrons_part_pm_per_V": 3.27, "ions_part_pm_per_V": -0.25, "clamped_permittivity_along_the_field": 12.3, "vibrations_that_give_most": [{"frequency_cm-1": 298, "part_pm_per_V": -0.13, "kinetic_energy": "70% on Al and 26% on Ge"}, {"frequency_cm-1": 373, "part_pm_per_V": -0.12, "kinetic_energy": "76% on Al and 24% on Ge"}, {"frequency_cm-1": 390, "part_pm_per_V": -0.1, "kinetic_energy": "75% on Al and 25% on Ge"}]}, "r_pm_per_V": {"r63": 2.68, "r41": 2.58}, "electrons_parts_pm_per_V": {"r63": 2.8, "r41": 2.85}, "ions_parts_pm_per_V": {"r63": -0.13, "r41": -0.27}, "refractive_indices_for_light_polarised": {"across c": 3.174, "along c": 3.151}}, "structure": {"cell": {"a": 5.963, "c": 11.924}, "sites": [["Al", "8d", 0.207, 0.25, 0.125], ["Ge", "4a", 0, 0, 0], ["Te", "4b", 0, 0, 0.5]], "relaxed_in": "r²SCAN+rVV10", "starting_structure": "a calculated one from the Alexandria database"}, "ground_state": {"method": "r²SCAN+rVV10", "program": "dft", "energy_above_hull_meV_per_atom": 0, "magnetic_order": "none"}, "notes_on_the_results": {"notes": ["The electrons' response keeps r²SCAN's own gap, which is about 1.3 eV on its k-mesh, though a mesh can miss the band edges. The cell is clamped, as above its acoustic resonances, so the part that a piezoelectric strain adds is left out.", "The product n³r is largest for about the same light and field as r.", "The ratio of n³r to the clamped permittivity along the field is largest for about the same light and field as r."]}, "run_times": {"this_property": ["r²SCAN DFPT Raman tensors and χ⁽²⁾ with their ground state (8 atoms, 4×4×4 k-mesh, 10×10×10 k-mesh for the density and further k-points of its own for the field's response): 9.6 min on 16 vCPUs (Intel Xeon).", "r²SCAN+rVV10 finite-difference Γ-point phonons with their ground state (8 atoms, 147 k-points): 5 s on one H100 GPU.", "r²SCAN DFPT permittivity and Born charges with their ground state (8 atoms, 147 k-points, further k-points of its own for the field's response): 36 s on 4 vCPUs (AMD EPYC 9R45).", "Together these used 2.6 vCPU-hours and 5 s of an H100."]}}